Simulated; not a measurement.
{"formula": "Mg3Pt2AuGa3", "space_group": "P-62m", "property": "relaxed structure and formation energy", "method": {"name": "r²SCAN", "program": "dft", "known_error": "On alloys and other crystals with few anions or none in our tests, it missed measured formation enthalpies by 0.05 eV per atom and volumes by 1.5% on average. Its competing phases and elements may have used any of our builds. Put on one zero, their energies agreed within 0.13 meV per atom in nine of ten, but about one magnetic run in fifty ended in another state."}, "notes": ["The values with spin–orbit coupling rest on a further run, with no atom moved. All the others leave it out.", "The hull is built from a list of measured and predicted phases of these elements, in the same method. Most of those were relaxed by a learned potential and then loosely by DFT, which in a few left the potential's cell as it was.", "In our tests the cohesive energies of 22 transition metals missed by 0.4 eV per atom on average, and a compound carries its elements' errors in proportion.", "The states at the Fermi level are averaged over about 0.1 eV.", "The formation energy is relative to hcp Mg, fcc Pt, fcc Au and α-Ga.", "Our list of phases has no other structure of this formula, so none was compared."], "values": {"formation_energy_eV_per_atom": -0.627, "energy_above_hull_meV_per_atom": 52, "cohesive_energy_eV_per_atom": 3.79, "band_gap_eV": 0.0, "states_at_fermi_level_per_eV_per_atom": 0.32, "unenhanced_sommerfeld_coefficient_mJ_per_K2_per_mol_of_atoms": 0.76, "density_g_per_cm3": 9.49, "volume_Å3_per_atom": 16.91, "magnetic_order": "none", "formation_energy_with_spin_orbit_eV_per_atom": -0.62, "band_gap_with_spin_orbit_eV": 0.0, "states_at_fermi_level_with_spin_orbit_per_eV_per_atom": 0.33, "dimensions_of_bonding": 3, "is_polar": false, "nearest_neighbours_Å": {"Pt–Ga": 2.58, "Au–Ga": 2.69, "Mg–Au": 2.8}, "neighbours": {"Mg": "1 Au at 2.80 Å, 4 Pt at 2.80 Å, 6 Ga (2 at 2.88 and 4 at 3.03 Å) and 2 Mg at 3.37 Å", "Pt": "3 Ga at 2.58 Å and 6 Mg at 2.80 Å", "Au": "6 Ga at 2.69 Å and 3 Mg at 2.80 Å", "Ga": "2 Pt at 2.58 Å, 2 Au at 2.69 Å and 6 Mg (2 at 2.88 and 4 at 3.03 Å)"}, "shortest_distances_of_other_pairs_Å": {"Pt–Pt": 3.37, "Au–Au": 3.37, "Ga–Ga": 3.37}, "lowest_mixture_of_other_formulas": [{"formula": "MgPtGa2", "space_group": "Cmcm", "share_of_atoms": 0.444, "formation_energy_eV_per_atom": -0.637, "structure_is_from": "OQMD"}, {"formula": "MgPtGa", "space_group": "Pnma", "share_of_atoms": 0.333, "formation_energy_eV_per_atom": -0.782, "structure_is_by_analogy": true}, {"formula": "MgAu", "space_group": "Pm-3m", "share_of_atoms": 0.222, "formation_energy_eV_per_atom": -0.61, "structure_is_from": "the Materials Project"}], "energy_above_that_mixture_meV_per_atom": 52}, "structure": {"cell": {"a": 7.215, "c": 3.375}, "sites": [["Mg", "3f", 0.3874, 0, 0], ["Pt", "2d", "1/3", "2/3", 0.5], ["Au", "1a", 0, 0, 0], ["Ga", "3g", 0.7102, 0, 0.5]], "relaxed_in": "r²SCAN", "before_relaxation": {"source": "a calculated one from the Open Quantum Materials Database", "space_group": "P-62m", "cell": {"a": 7.246, "c": 3.445}, "sites": [["Mg", "3f", 0.39, 0, 0], ["Pt", "2d", "1/3", "2/3", 0.5], ["Au", "1a", 0, 0, 0], ["Ga", "3g", 0.7123, 0, 0.5]]}}, "notes_on_the_results": {"notes": ["DFT reaches this structure both by itself and after a learned potential has taken the relaxation's first steps. No distortion of lower symmetry was looked for, except any that an order of spins or orbitals brings, so the crystal may be unstable against one.", "No lower state came from starting with parallel spins."]}, "run_times": {"relaxation_and_ground_state": ["The learned potential PET-MAD, first guess at the structure, which DFT may not use (9 atoms): 9 s on 4 vCPUs (Intel Xeon).", "r²SCAN single point, 6 runs (9 atoms): from 10 s (275 k-points, light settings) to 19 s (735 k-points) on 4 vCPUs (AMD EPYC), summing to 90 s.", "r²SCAN relaxation, 4 runs (9 atoms): from 14 s (128 k-points, 4 steps) to 30 s (300 k-points, 7 steps) on 4 vCPUs (AMD EPYC), summing to 95 s.", "r²SCAN relaxation (9 atoms, 735 k-points, 6 steps): 16 s on 16 vCPUs (AMD EPYC).", "r²SCAN single point with band energies (9 atoms, 432 k-points, bands at 140 k-points): 11 s on 16 vCPUs (AMD EPYC).", "r²SCAN single point with density of states (9 atoms, 144 k-points, 1,152-point k-mesh for the density of states): 23 s on 4 vCPUs (AMD EPYC).", "r²SCAN+SOC single point with density of states (9 atoms, 144 k-points, 1,152-point k-mesh for the density of states): 20 s on 16 vCPUs (AMD EPYC).", "Together these used 27 vCPU-minutes."]}}